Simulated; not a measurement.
{"material": "Fd-3m TiW(110) [bcc (110)] on I4/m Nb₅Te₄(100)", "family": "joints between two conductors", "design": {"substrate": "Nb5Te4", "film": "TiW", "fit": 1}, "method": "One abrupt interface between two stoichiometric slabs in vacuum, at 0 K, with the film strained to the substrate. Indices are on the axes of each space group's standard setting. Each crystal was relaxed beforehand in r²SCAN+rVV10 in VASP. The learned potential PET-MAD ranked its faces and endings, and with D3 chose the arrangement, and but for magnetic metals and some other magnets set the film's thinning and inner displacements and each slab's far face, which DFT holds as they are. r²SCAN+rVV10 in our DFT code (PAW, 480 eV, dipole correction) relaxed up to 6 Å on each side of the interface, and the same atoms of each slab alone, for up to three pairs of endings. The values are those of the pair with the highest work of separation less the cost of its two cuts, which is the potential's less what the bare slabs gain in DFT.", "check_against_measurements": {"summary": "The works were compared with published values for 30 pairs. The 6 pairs of solid elements, whose values rest on estimated surface energies, were 0.27 J/m² off (root mean square), but the 24 of a metal on a carbide, nitride or boride, mostly measured as liquid drops and then raised by 28% (the median by which the solid metals' calculated surface energies exceed their liquids' measured surface tensions), were 1.3 J/m² too high on average, and their differences hardly beat predicting none (1.15 against 1.26 J/m²). The work functions of 41 faces, nearly all of elements, were 0.31 eV off, and 0.11 eV too low on average. Works between other compounds, and the distance, are unchecked. About a fifth of the library was added after this comparison: most of its magnets, ordered alloys and semimetals, every crystal of over 24 atoms, and those with Pr, Nd or a noble gas.", "properties": {"work of separation": {"bar": "missed, with an error in a change of 1.18 J/m², against a bar of 0.45 and 1.44 for predicting no change", "least_change_taken_as_resolved": "1.45 J/m²"}, "contact potential": {"bar": "missed, with an error in a change of 0.41 eV, against a bar of 0.30 and 0.82 for predicting no change", "least_change_taken_as_resolved": "0.45 eV"}}}, "warnings": ["TiW is a small ordered cell, which stands for a crystal whose mixed atoms are usually disordered.", "Nothing tests how far the two crystals would react in time, or whether this interface could be grown. Other faces, endings or oxygen contents can give very different values."], "substrate": {"formula": "Nb5Te4", "space_group": "I4/m", "lattice_lengths_A": [10.336, 10.336, 3.685], "face": "(100)", "cells_in_the_ending": 1, "outer_planes_before_relaxing": "Te, Nb at 1.0 Å, Nb at 1.7 Å, Te at 2.3 Å", "on_the_relaxed_bare_face": "each element's outermost atom lies at a depth of 0.0 Å for Te and 1.5 Å for Nb", "bare_work_function_eV": 4.08}, "film": {"formula": "TiW", "space_group": "Fd-3m", "lattice_lengths_A": [6.341, 6.341, 6.341], "face": "(110)", "cells_in_the_ending": 1, "outer_planes_before_relaxing": "Ti₂W₂, Ti₂W₂ at 2.2 Å", "on_the_relaxed_bare_face": "each element's outermost atom lies at a depth of 0.0 Å for Ti and 0.2 Å for W", "note": "The lattice lengths are the unstrained crystal's, and the bare levels the strained film's.", "bare_work_function_eV": 4.6}, "fit": "4 cells of TiW(110) on 3 of Nb₅Te₄(100), with [1-11] along [01-1], in 114.3 Å² and 177 atoms; the film is strained by +0.6% and −0.2% in the plane and −0.2% along its normal", "values": {"work_of_separation_J_per_m2": 1.31, "shortest_distance_across_A": 2.66, "contact_potential_eV": 0.52}, "standard_errors": {}, "definitions": {"work_of_separation_J_per_m2": "The energy to part the interface into two relaxed slabs, with the film still strained.", "shortest_distance_across_A": "The shortest distance between an atom of the substrate and one of the film.", "contact_potential_eV": "The film's work function less the substrate's, on the bare faces that join."}, "search": ["the learned potential PET-MAD, with D3's dispersion, relaxed 32 placings, and has a work of separation of 1.60 J/m² for this one", "Nb₅Te₄ ends, before relaxing and in one cell of its face, in Te, Nb at 1.0 Å, Nb at 1.7 Å, Te at 2.3 Å", "TiW ends, before relaxing and in one cell of its face, in Ti₂W₂, Ti₂W₂ at 2.2 Å", "TiW's indices are on its ordered cell's axes, and its (110) is the (110) face of its parent bcc"], "other_endings": [], "bonding": "shortest distance across 2.66 Å (Ti–Te, the film's atom first); contacts within 1.17 times their covalent radii and 0.7 Å of both atoms' shortest: Ti–Te 7.0 per nm² at 2.66–3.39 Å, W–Te 3.5 per nm² at 2.68–2.79 Å, Ti–Nb 3.5 per nm² at 2.78–3.00 Å, W–Nb 4.4 per nm² at 3.00–3.29 Å", "structure": {"cell_A": [[3.685, 10.336, 0.0], [-11.054, 0.0, 0.0], [0.0, 0.0, 43.2]], "symbols": "Te Nb Nb Te Nb Te Nb Nb Te Te Nb Nb Te Nb Te Nb Nb Te Te Nb Nb Te Nb Te Nb Nb Te Te Nb Nb Te Nb Te Nb Nb Te Te Nb Nb Te Nb Te Nb Nb Te Te Nb Nb Te Nb Te Nb Nb Te Te Nb Nb Te Nb Te Nb Nb Te Te Nb Nb Te Nb Te Nb Nb Te Te Nb Nb Te Nb Te Nb Nb Te Ti Ti W W Ti Ti W W Ti Ti W W Ti Ti W W Ti Ti W W Ti Ti W W Ti Ti W W Ti Ti W W Ti Ti W W Ti Ti W W Ti Ti W W Ti Ti W W Ti Ti W W Ti Ti W W Ti Ti W W Ti Ti W W Ti Ti W W Ti Ti W W Ti Ti W W Ti Ti W W Ti Ti W W Ti Ti W W Ti Ti W W Ti Ti W W", "substrate_atoms": 81, "positions_from_the_learned_potential_A": [[-3.68, 9.51, 6.83], [-5.53, 0.83, 8.39], [-5.53, 8.68, 8.94], [-3.68, 2.81, 9.45], [-3.69, 0.0, 10.37], [-3.69, 7.38, 10.73], [-5.53, 1.94, 11.46], [-5.53, 9.05, 12.17], [-5.53, 4.55, 12.43], [-3.68, 0.63, 13.18], [-3.68, 6.4, 13.45], [-7.37, 3.22, 14.16], [-5.53, 8.12, 14.77], [-5.53, 5.17, 15.4], [-5.53, 2.22, 16.03], [-3.68, 7.11, 16.63], [-7.37, 3.93, 17.34], [-3.74, 9.69, 17.71], [-5.52, 5.77, 18.36], [-5.67, 1.28, 18.72], [-5.49, 8.27, 19.47], [-3.65, 3.02, 20.0], [-3.73, 10.06, 20.6], [-7.4, 7.29, 22.0], [-5.72, 1.73, 21.34], [-5.13, 8.9, 22.77], [-7.42, 0.95, 23.3], [0.0, 9.51, 6.83], [-1.85, 0.83, 8.39], [-1.84, 8.68, 8.94], [-0.0, 2.81, 9.45], [-0.0, 0.0, 10.37], [-0.0, 7.38, 10.73], [-1.84, 1.94, 11.46], [-1.84, 9.05, 12.17], [-1.84, 4.55, 12.43], [-0.0, 0.63, 13.18], [-0.0, 6.4, 13.45], [-3.68, 3.22, 14.16], [-1.84, 8.12, 14.77], [-1.84, 5.17, 15.4], [-1.84, 2.22, 16.03], [-0.0, 7.11, 16.63], [-3.68, 3.93, 17.34], [0.03, 9.78, 17.67], [-1.85, 5.8, 18.33], [-1.63, 1.29, 18.81], [-1.79, 8.36, 19.37], [0.02, 3.41, 20.08], [0.04, 10.23, 20.55], [-3.56, 7.1, 21.35], [-1.58, 1.76, 21.5], [-1.82, 9.04, 22.68], [-3.75, 1.2, 23.12], [-7.37, 9.51, 6.83], [-9.21, 0.83, 8.39], [1.84, 8.68, 8.94], [-7.37, 2.81, 9.45], [-7.37, 0.0, 10.37], [-7.37, 7.38, 10.73], [-9.21, 1.94, 11.46], [1.84, 9.05, 12.17], [-9.21, 4.55, 12.43], [-7.37, 0.63, 13.18], [-7.37, 6.4, 13.45], [0.0, 3.22, 14.16], [1.84, 8.12, 14.77], [1.84, 5.17, 15.4], [-9.21, 2.22, 16.03], [-7.37, 7.11, 16.63], [0.0, 3.93, 17.34], [-7.33, 9.66, 17.75], [1.85, 5.83, 18.34], [-9.27, 1.31, 18.83], [1.77, 8.36, 19.41], [-7.46, 3.29, 20.03], [-7.34, 9.98, 20.62], [-0.03, 7.17, 21.38], [-9.32, 1.76, 21.47], [1.4, 9.08, 22.8], [0.06, 0.39, 23.28], [-1.87, 1.02, 36.36], [0.91, 8.74, 36.37], [-8.31, 6.18, 36.18], [-7.39, 8.75, 36.18], [1.83, 7.46, 34.09], [-6.47, 7.46, 34.09], [2.74, 10.05, 34.13], [-0.01, 10.04, 34.13], [-1.86, 1.0, 31.87], [0.9, 8.75, 31.87], [-8.31, 6.17, 31.87], [-7.39, 8.75, 31.87], [1.84, 7.44, 29.64], [-6.44, 7.45, 29.62], [2.75, 10.03, 29.68], [-0.03, 10.04, 29.66], [-1.89, 1.01, 27.52], [0.91, 8.69, 27.46], [-8.31, 6.15, 27.37], [-7.36, 8.7, 27.46], [1.84, 7.42, 25.11], [-6.43, 7.45, 24.94], [2.61, 9.95, 25.52], [-0.02, 9.94, 25.28], [-9.24, 3.6, 36.36], [-10.14, 0.98, 36.37], [-4.63, 8.76, 36.18], [-7.39, 0.99, 36.18], [-5.54, 10.05, 34.09], [-2.78, 10.04, 34.09], [-8.31, 2.3, 34.13], [-0.01, 2.29, 34.13], [-9.23, 3.59, 31.87], [-10.15, 1.0, 31.87], [-4.62, 8.75, 31.87], [-7.39, 1.0, 31.87], [-5.53, 10.04, 29.64], [-2.78, 10.04, 29.63], [-8.31, 2.29, 29.66], [-0.03, 2.3, 29.65], [-9.27, 3.63, 27.45], [-10.16, 1.01, 27.44], [-4.59, 8.73, 27.37], [-7.39, 1.0, 27.43], [-5.57, 10.07, 25.29], [-2.75, 9.88, 25.3], [-8.38, 2.43, 25.36], [-0.02, 2.36, 25.27], [-1.87, 8.77, 36.36], [-2.77, 6.15, 36.37], [-0.94, 3.59, 36.18], [-0.02, 6.16, 36.18], [-1.86, 4.88, 34.09], [0.9, 4.88, 34.09], [-0.94, 7.47, 34.13], [-3.7, 7.45, 34.13], [-1.86, 8.75, 31.87], [-2.78, 6.17, 31.87], [-0.94, 3.59, 31.87], [-0.02, 6.17, 31.87], [-1.87, 4.89, 29.61], [0.88, 4.88, 29.63], [-0.93, 7.44, 29.62], [-3.69, 7.45, 29.62], [-1.82, 8.7, 27.42], [-2.78, 6.17, 27.3], [-0.96, 3.62, 27.38], [-0.03, 6.15, 27.32], [-1.87, 4.9, 24.98], [0.91, 4.86, 25.03], [-0.89, 7.43, 25.1], [-3.67, 7.43, 25.07], [-5.56, 6.19, 36.36], [-6.45, 3.57, 36.37], [-4.63, 1.01, 36.18], [-3.7, 3.58, 36.18], [-5.54, 2.3, 34.09], [-2.78, 2.29, 34.09], [-4.63, 4.88, 34.13], [-7.38, 4.87, 34.13], [-5.54, 6.17, 31.87], [-6.47, 3.59, 31.87], [-4.62, 1.0, 31.87], [-3.7, 3.59, 31.87], [-5.56, 2.29, 29.63], [-2.8, 2.31, 29.64], [-4.63, 4.87, 29.63], [-7.4, 4.87, 29.64], [-5.54, 6.18, 27.36], [-6.47, 3.58, 27.39], [-4.65, 1.01, 27.4], [-3.72, 3.61, 27.39], [-5.52, 2.32, 25.08], [-2.69, 2.33, 25.31], [-4.61, 4.94, 25.3], [-7.38, 4.88, 25.3]], "relaxed_positions_A": [[-3.68, 9.51, 6.83], [-5.53, 0.83, 8.39], [-5.53, 8.68, 8.94], [-3.68, 2.81, 9.45], [-3.69, 0.0, 10.37], [-3.69, 7.38, 10.73], [-5.53, 1.94, 11.46], [-5.53, 9.05, 12.17], [-5.53, 4.55, 12.43], [-3.68, 0.63, 13.18], [-3.68, 6.4, 13.45], [-7.37, 3.22, 14.16], [-5.53, 8.12, 14.77], [-5.53, 5.17, 15.4], [-5.53, 2.22, 16.03], [-3.68, 7.11, 16.63], [-7.37, 3.93, 17.34], [-3.7, 9.7, 17.68], [-5.51, 5.78, 18.36], [-5.69, 1.35, 18.73], [-5.39, 8.28, 19.42], [-3.66, 3.01, 19.99], [-3.71, 10.09, 20.61], [-7.46, 7.35, 22.18], [-5.81, 1.8, 21.36], [-5.15, 8.94, 22.87], [-7.42, 0.98, 23.42], [0.0, 9.51, 6.83], [-1.85, 0.83, 8.39], [-1.84, 8.68, 8.94], [-0.0, 2.81, 9.45], [-0.0, 0.0, 10.37], [-0.0, 7.38, 10.73], [-1.84, 1.94, 11.46], [-1.84, 9.05, 12.17], [-1.84, 4.55, 12.43], [0.0, 0.63, 13.18], [0.0, 6.4, 13.45], [-3.68, 3.22, 14.16], [-1.84, 8.12, 14.77], [-1.84, 5.17, 15.4], [-1.84, 2.22, 16.03], [0.0, 7.11, 16.63], [-3.68, 3.93, 17.34], [-0.01, 9.76, 17.68], [-1.85, 5.81, 18.35], [-1.7, 1.25, 18.74], [-1.86, 8.36, 19.38], [0.01, 3.29, 20.06], [-0.18, 10.24, 20.55], [-3.56, 7.15, 21.47], [-1.64, 1.53, 21.38], [-1.81, 9.27, 22.72], [-3.79, 1.32, 23.14], [-7.37, 9.51, 6.83], [-9.21, 0.83, 8.39], [1.84, 8.68, 8.94], [-7.37, 2.81, 9.45], [-7.37, 0.0, 10.37], [-7.37, 7.38, 10.73], [-9.21, 1.94, 11.46], [1.84, 9.05, 12.17], [-9.21, 4.55, 12.43], [-7.37, 0.63, 13.18], [-7.37, 6.4, 13.45], [0.0, 3.22, 14.16], [1.84, 8.12, 14.77], [1.84, 5.17, 15.4], [-9.21, 2.22, 16.03], [-7.37, 7.11, 16.63], [0.0, 3.93, 17.34], [-7.31, 9.65, 17.77], [1.83, 5.9, 18.37], [-9.19, 1.33, 18.82], [1.8, 8.48, 19.51], [-7.48, 3.48, 20.09], [-7.16, 9.98, 20.65], [-0.03, 7.34, 21.5], [-9.18, 1.73, 21.4], [1.5, 9.32, 22.79], [0.1, 0.62, 23.35], [-1.83, 1.0, 36.48], [0.96, 8.72, 36.49], [-8.27, 6.16, 36.3], [-7.35, 8.73, 36.3], [1.87, 7.44, 34.21], [-6.42, 7.44, 34.21], [2.78, 10.03, 34.25], [0.03, 10.02, 34.25], [-1.82, 0.98, 31.99], [0.95, 8.73, 31.99], [-8.27, 6.15, 31.99], [-7.35, 8.73, 31.99], [1.87, 7.44, 29.73], [-6.41, 7.46, 29.71], [2.78, 10.02, 29.77], [0.02, 10.03, 29.75], [-1.84, 0.97, 27.55], [0.94, 8.68, 27.51], [-8.27, 6.16, 27.49], [-7.35, 8.69, 27.54], [1.85, 7.41, 25.09], [-6.43, 7.41, 25.04], [2.64, 9.87, 25.51], [-0.03, 9.9, 25.31], [-9.2, 3.58, 36.48], [-10.1, 0.96, 36.49], [-4.59, 8.74, 36.3], [-7.35, 0.97, 36.3], [-5.5, 10.03, 34.21], [-2.74, 10.02, 34.21], [-8.27, 2.28, 34.25], [0.03, 2.27, 34.25], [-9.19, 3.57, 31.99], [-10.11, 0.98, 31.99], [-4.58, 8.73, 31.99], [-7.35, 0.98, 31.99], [-5.51, 10.02, 29.76], [-2.74, 10.02, 29.74], [-8.25, 2.27, 29.78], [0.02, 2.28, 29.77], [-9.2, 3.64, 27.59], [-10.1, 0.98, 27.55], [-4.58, 8.71, 27.5], [-7.33, 0.98, 27.56], [-5.58, 10.08, 25.37], [-2.77, 9.83, 25.4], [-8.27, 2.44, 25.52], [0.08, 2.39, 25.49], [-1.83, 8.75, 36.48], [-2.73, 6.13, 36.49], [-0.9, 3.57, 36.3], [0.02, 6.14, 36.3], [-1.82, 4.86, 34.21], [0.95, 4.86, 34.21], [-0.9, 7.45, 34.25], [-3.66, 7.44, 34.25], [-1.82, 8.73, 31.99], [-2.74, 6.15, 31.99], [-0.9, 3.57, 31.99], [0.02, 6.15, 31.99], [-1.82, 4.86, 29.73], [0.94, 4.88, 29.75], [-0.9, 7.44, 29.74], [-3.66, 7.44, 29.74], [-1.78, 8.68, 27.53], [-2.75, 6.17, 27.42], [-0.9, 3.61, 27.53], [0.02, 6.15, 27.47], [-1.8, 4.87, 25.17], [0.98, 4.85, 25.21], [-0.9, 7.42, 25.29], [-3.68, 7.41, 25.2], [-5.52, 6.17, 36.48], [-6.41, 3.55, 36.49], [-4.59, 0.99, 36.3], [-3.66, 3.56, 36.3], [-5.5, 2.28, 34.21], [-2.74, 2.27, 34.21], [-4.59, 4.86, 34.25], [-7.34, 4.85, 34.25], [-5.5, 6.15, 31.99], [-6.42, 3.57, 31.99], [-4.58, 0.98, 31.99], [-3.66, 3.57, 31.99], [-5.49, 2.26, 29.74], [-2.75, 2.29, 29.73], [-4.58, 4.86, 29.75], [-7.34, 4.87, 29.77], [-5.51, 6.19, 27.47], [-6.4, 3.58, 27.52], [-4.6, 0.97, 27.49], [-3.66, 3.58, 27.5], [-5.48, 2.32, 25.2], [-2.63, 2.26, 25.36], [-4.58, 4.94, 25.45], [-7.3, 4.86, 25.44]], "largest_force_eV_per_A": 0.078}, "run_times": ["structure search with the learned potential PET-MAD and D3 (177 atoms): 247 s on 16 vCPUs (AMD EPYC).", "r²SCAN+rVV10 relaxation of a slab in our DFT code, 3 runs (81 to 177 atoms): 159 to 1,334 s each on 16 vCPUs (AMD EPYC).", "r²SCAN+rVV10 single point of a slab in our DFT code (177 atoms): 428 s on 60 vCPUs (Intel Xeon).", "r²SCAN+rVV10 single point of a slab in our DFT code, 2 runs (81 to 96 atoms): 174 to 178 s each on 16 vCPUs (AMD EPYC)."]}